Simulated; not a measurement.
{"about": "The threshold displacement energy is the least kinetic energy that one atom of a crystal has to be given for a defect to be left behind. It decides which ions and electrons damage the crystal in plasma etching, ion implantation and electron microscopy, and it depends strongly on the direction of the kick.", "case": "C, bonded to 4 C, in C (diamond structure), kicked in one direction (random direction 4, along [−1 −0.52 −0.09], 43° from pointing at a bonded neighbour)", "series": ["Displacing C, bonded to 4 C, in C (diamond structure), as the kick's direction (indexed in cubic axes) changes", "Displacing an atom A, bonded to 4 A, in crystals A of the diamond structure, with the kick's direction fixed (random direction 4, along [−1 −0.52 −0.09], 43° from pointing at a bonded neighbour), as the crystal changes"], "method": "Born–Oppenheimer molecular dynamics in r²SCAN, in VASP (plane waves to 400 eV, the PAW files C_GW_new, the Γ point alone, no spin, and Gaussian smearing of 0.1 eV), in a cell of 184 atoms at the lattice constants of r²SCAN. One atom of the relaxed crystal is given the kick, and our own velocity Verlet integrator moves the atoms on VASP's forces. Friction on the half of the atoms that lie farthest from the kick stands in for the rest of the crystal. A trajectory ends once every atom is back on a site of its own element, though not necessarily its first one, or once the damage has stopped changing. What is left is then relaxed, and counts as damage if an atom is still out of place and the cell lies over 0.5 eV above the perfect one. The kick is raised in strides of 20%, or more while no atom gets far, and the first stride that leaves damage is halved. Where an atom first went over 1.8 bonds and came back, at under two thirds of the threshold, the kicks 9.5% on either side are tried too.", "limits": "The nuclei are classical and start at rest, with no thermal or zero-point motion, which would blur the threshold. The electrons stay in their lowest state without spin, so excited states and doping play no part. The cell as a whole is neutral, though a vacancy and an interstitial in it can take opposite charges. Damage counts as lasting if it's still there at the end, however small the barrier to its healing, so much of it may not survive at room temperature. A stronger kick doesn't always leave more damage, and a narrow window of damage can be missed between the kicks that were tried, or below them.", "tests_of_the_method": "The cell's size, the friction and the rules for ending a trajectory were tested without DFT, on 180 thresholds in eight classical models of Si, diamond, SiC, GaN, CdTe, quartz and MgO, against longer runs in cells of about 4,000 atoms with no friction, and with the damage relaxed in both. Of the thresholds for any damage, 60% were the same and 86% within 20%, but 8% differed by over a factor of 1.5, and those for a vacancy and an interstitial did about as well. In the same models a search in steps of 9.5% found a lower window of damage in a tenth of the cases, a median 30% lower. The PAW files' errors at short range are from two free atoms' energy in r²SCAN, in VASP at 400 eV, less that with all electrons, in PySCF. Of 24 relaxed vacancy–interstitial pairs that were drawn at random (in Al2O3, AlN, GaAs, Ge, MgO, Si3N4, SiC, SiGe, SiO2), and run for 0.5 ps at about 250 K, 24 lasted. ", "lab_check": "In tetrahedral semiconductors this method passed its check against measurements. It sets r²SCAN's least threshold for a vacancy and an interstitial, over 10 to 16 directions, against one study's least threshold for each atom, as measured by irradiation with electrons: Si in Si, 10.4 against 12.9 eV (−19%, Loferski and Rappaport, Phys. Rev. 111, 432 (1958)); Ge in Ge, 9.52 against 14.5 eV (−34%, Loferski and Rappaport, Phys. Rev. 111, 432 (1958)); C in diamond, 31.1 against 35 eV (−11%, Phys. Rev. B 14, 3690 (1976)); C in SiC (3C), 18 against 21 eV (−14%, Limoge, C. R. Physique 9, 370 (2008)); As in GaAs, 10.4 against 10 eV (+4%, Barry et al., IEEE Trans. Nucl. Sci. 37, 1726 (1990)); P in InP, 10.4 against 8 eV (+30%, Massarani and Bourgoin, Phys. Rev. B 34, 2470 (1986)); Ga in GaN, 23.7 against 19 eV (+25%, IEEE Trans. Nucl. Sci. (2002)). The median error is 19%, against a pass mark of 25%. Of the 13 pairs whose measured values differ by a factor of 1.5 or more, 11 are in the right order, against a mark of 80%, and the error in their log ratios is 32% of those ratios' size, against a mark of 50%. Our rule for an empty site was changed after InP's first results had been seen. That is 7 of the 14 atoms that were planned, and the rest were left out for their cost and their little use in chips. Indium in InP wasn't among them, as its two measurements disagree (3 to 4 eV, and 6.7), but our 10.4 eV is at least 55% over both, and with 6.7 the pairs' order would just miss its mark. Our damage may be among any element and has to last only a picosecond or less, whereas a measurement is put down to one element, and sees only defects that last far longer.", "crystal_in_r²SCAN": {"name": "C (diamond structure)", "axes_in_which_directions_are_indexed_Å": {"a": [3.558, 0.0, 0.0], "b": [0.0, 3.558, 0.0], "c": [0.0, 0.0, 3.558]}, "volume_per_atom_Å³": 5.63, "masses_Da": {"C": 12.01}, "shortest_distance_between_the_supercell's_images_Å": 11.0, "the_struck_atom's_bonds_Å": {"C": [1.54, 1.54, 1.54, 1.54]}, "the_struck_atom's_Bader_charge": 0.0, "mean_Bader_charges": {"C": 0.0}}, "direction": {"name": "random direction 4, along [−1 −0.52 −0.09], 43° from pointing at a bonded neighbour", "unit_vector": [-0.884, -0.462, -0.078], "atoms_near_its_line": [{"element": "C", "ahead_Å": 0.44, "aside_Å": 1.48}, {"element": "C", "ahead_Å": 1.13, "aside_Å": 1.05}, {"element": "C", "ahead_Å": 2.39, "aside_Å": 0.78}, {"element": "C", "ahead_Å": 2.84, "aside_Å": 0.81}, {"element": "C", "ahead_Å": 4.1, "aside_Å": 1.47}]}, "threshold_displacement_energy_in_r²SCAN": {"for_any_lasting_damage": {"eV": 37.4, "between_eV": [35.7, 39.1]}, "for_a_vacancy_and_an_interstitial": {"eV": 41.0, "between_eV": [39.1, 42.8]}, "about": "Each is the middle of the two kicks that it lies between. The second needs an empty site: one that is left over when as many sites as possible are each given an atom of their own, within 0.8 of their shortest bond, or 0.65 for an atom of another element that has a nearer site. The second is usually sought up to three times the first, or 153 eV. The first also counts switched bonds and swapped atoms, if they cost over 0.5 eV. Either counts damage among any of the crystal's elements, and not only the struck one."}, "kicks_tried_in_r²SCAN": [{"kick_eV": 11.9, "outcome": "no damage: the crystal healed", "farthest_move_of_the_struck_atom_Å": 0.88, "most_kinetic_energy_of_another_atom_eV": 1.4, "fs": 41, "steps": 27, "drift_in_energy_as_percent_of_the_kick": 1.5}, {"kick_eV": 17.2, "outcome": "no damage: the crystal healed", "farthest_move_of_the_struck_atom_Å": 1.21, "most_kinetic_energy_of_another_atom_eV": 2.2, "fs": 44, "steps": 34, "drift_in_energy_as_percent_of_the_kick": 1.1}, {"kick_eV": 20.6, "outcome": "no damage: the crystal healed", "farthest_move_of_the_struck_atom_Å": 1.47, "most_kinetic_energy_of_another_atom_eV": 2.0, "fs": 70, "steps": 51, "drift_in_energy_as_percent_of_the_kick": 0.3}, {"kick_eV": 24.8, "outcome": "no damage: the crystal healed", "farthest_move_of_the_struck_atom_Å": 1.81, "most_kinetic_energy_of_another_atom_eV": 1.8, "fs": 91, "steps": 55, "drift_in_energy_as_percent_of_the_kick": 0.2}, {"kick_eV": 29.7, "outcome": "no damage: the crystal healed", "farthest_move_of_the_struck_atom_Å": 2.16, "most_kinetic_energy_of_another_atom_eV": 3.5, "fs": 90, "steps": 65, "drift_in_energy_as_percent_of_the_kick": -0.2}, {"kick_eV": 35.7, "outcome": "no damage: the crystal healed", "farthest_move_of_the_struck_atom_Å": 2.47, "most_kinetic_energy_of_another_atom_eV": 7.6, "fs": 155, "steps": 92, "drift_in_energy_as_percent_of_the_kick": 0.0}, {"kick_eV": 39.1, "outcome": "damage with no empty site (atoms between sites or sharing one: 3 C)", "farthest_move_of_the_struck_atom_Å": 2.64, "most_kinetic_energy_of_another_atom_eV": 10.1, "stored_energy_eV": 11.84, "fs": 310, "steps": 170, "drift_in_energy_as_percent_of_the_kick": 0.0}, {"kick_eV": 42.8, "outcome": "damage (empty sites: 1 C; atoms between sites or sharing one: 2 C)", "farthest_move_of_the_struck_atom_Å": 3.41, "most_kinetic_energy_of_another_atom_eV": 12.8, "stored_energy_eV": 20.29, "fs": 184, "steps": 106, "drift_in_energy_as_percent_of_the_kick": -0.6}], "course_of_the_weakest_damaging_kick_in_r²SCAN": {"kick_eV": 39.1, "columns": ["fs", "the struck atom's distance from its site, Å", "its kinetic energy, eV", "the cell's potential energy, eV"], "rows": [[2.25, 0.55, 32.75, 6.28], [3.17, 0.75, 28.33, 10.37], [5.17, 1.15, 22.29, 14.73], [7.45, 1.55, 16.9, 19.25], [10.75, 1.99, 6.72, 26.04], [15.98, 2.22, 0.36, 25.27], [24.57, 2.37, 0.27, 33.36], [36.2, 2.62, 0.51, 27.68], [54.22, 2.3, 0.66, 26.69], [81.01, 1.99, 0.3, 26.81], [122.18, 1.92, 0.51, 24.77], [180.42, 2.07, 0.63, 20.91], [271.33, 2.09, 0.17, 17.65]], "highest_potential_energy": {"eV": 33.63, "as_percent_of_the_kick": 86, "fs": 26.4, "the_struck_atom's_distance_from_its_site_Å": 2.4}, "most_kinetic_energy_of_another_atom": {"element": "C", "eV": 10.09, "fs": 14.2}, "closest_approaches_Å": {"C–C": 1.06}, "error_of_the_PAW_files_for_two_free_atoms_that_close_as_percent_of_the_kick": {"C–C": 0.1}}, "what_it_leaves_in_r²SCAN": {"kick_eV": 39.1, "the_struck_atom_ends": "between sites, 2.1 Å from its start", "empty_sites": [], "atoms_out_of_place": 3, "those_atoms": [{"atom": "the struck C (number 0)", "moved_Å": 2.12, "nearest_site": "C", "from_that_site_Å": 1.04, "neighbours_Å": [["C", 1.39], ["C", 1.47], ["C", 1.55], ["C", 1.6]]}, {"atom": "another C (number 117)", "moved_Å": 0.71, "nearest_site": "C", "from_that_site_Å": 0.71, "neighbours_Å": [["C", 1.41], ["C", 1.53], ["C", 1.55], ["C", 1.74]]}, {"atom": "another C (number 5)", "moved_Å": 0.7, "nearest_site": "C", "from_that_site_Å": 0.7, "neighbours_Å": [["C", 1.39], ["C", 1.53], ["C", 1.6], ["C", 1.7]]}], "atoms_that_took_a_like_atom's_site": 1, "stored_energy_eV": 11.84, "stored_as_percent_of_the_kick": 30}, "what_the_weakest_kick_that_empties_a_site_leaves_in_r²SCAN": {"kick_eV": 42.8, "the_struck_atom_ends": "on another site of its own element, 3.2 Å from its start", "empty_sites": [{"element": "C", "from_the_struck_atom's_site_Å": 0.0}], "atoms_out_of_place": 2, "those_atoms": [{"atom": "another C (number 5)", "moved_Å": 1.87, "nearest_site": "C", "from_that_site_Å": 0.79, "from_the_nearest_empty_site_or_its_periodic_image_Å": 4.7, "shares_that_site_with_number": 75, "neighbours_Å": [["C", 1.32], ["C", 1.43], ["C", 1.46], ["C", 1.48]]}, {"atom": "another C (number 75)", "moved_Å": 0.57, "nearest_site": "C", "from_that_site_Å": 0.57, "from_the_nearest_empty_site_or_its_periodic_image_Å": 5.49, "shares_that_site_with_number": 5, "neighbours_Å": [["C", 1.32], ["C", 1.4], ["C", 1.43]]}], "atoms_that_took_a_like_atom's_site": 1, "stored_energy_eV": 20.29, "stored_as_percent_of_the_kick": 47}, "energies_by_method": {"about": "Single points in VASP, without spin, on the r²SCAN structures from the kick of 39.1 eV, each less the perfect cell's energy in the same method. They show how far the methods agree on the energies behind the threshold, and aren't thresholds themselves.", "potential_energy_of_its_highest_frame": {"r²SCAN": {"eV": 33.63}, "PBEsol": {"eV": 31.84, "percent_over_r²SCAN": -5.3}, "RPBE": {"eV": 32.38, "percent_over_r²SCAN": -3.7}, "HSE06": {"eV": 34.48, "percent_over_r²SCAN": 2.5}, "with_other_settings": {"r²SCAN on four k-points": {"eV": 33.69, "percent_over_r²SCAN": 0.2}, "r²SCAN at 900 eV, with the PAW files C_h_GW": {"eV": 33.61, "percent_over_r²SCAN": -0.1}}, "the_methods_agree_on_its_sign": true}, "energy_stored_in_the_relaxed_damage": {"r²SCAN": {"eV": 11.84}, "PBEsol": {"eV": 11.19, "percent_over_r²SCAN": -5.5}, "RPBE": {"eV": 11.4, "percent_over_r²SCAN": -3.7}, "HSE06": {"eV": 11.79, "percent_over_r²SCAN": -0.4}, "with_other_settings": {"r²SCAN on four k-points": {"eV": 11.96, "percent_over_r²SCAN": 1.1}, "r²SCAN at 900 eV, with the PAW files C_h_GW": {"eV": 11.83, "percent_over_r²SCAN": 0.0}}, "the_methods_agree_on_its_sign": true}, "spin": "In r²SCAN, a start from parallel moments on the atoms around the damage finds no lower state with spin."}, "projectiles_from_r²SCAN's_threshold_for_any_damage": {"about": "The least energy with which each could hand a free atom of this element 37.4 eV, in one head-on collision. These aren't a real ion's thresholds: it loses energy on its way in and pushes on several atoms at once, but in a compound can hand on more by way of another element's atom.", "ions_eV": {"H": 131.0, "He": 49.9, "B": 37.5, "F": 39.4, "Ar": 52.6, "As": 78.5, "Xe": 122.0}, "electron_keV": 175.0}, "repeats": [{"method": "RPBE in place of r²SCAN, at its own lattice constants", "about": "Its search began at the main one's two deciding kicks, and has the same steps of 9.5%, so a smaller change may not show. Even two runs of one kick with the same settings can end differently, as tiny differences grow, so a change needn't come from what was altered.", "percent_over_the_main_one": -24, "kicks_that_left_no_damage_eV": [24.8, 27.1, 39.1], "kicks_that_left_damage_eV": [29.7, 35.7]}], "structures": {"about": "Lengths are in Å, positions are Cartesian, and atoms are counted from 0.", "primitive_cell": {"symbols": ["C", "C"], "cell": [[0.0, 1.7788, 1.7788], [1.7788, 0.0, 1.7788], [1.7788, 1.7788, 0.0]], "positions": [[2.6682, 2.6682, 2.6682], [0.0, 0.0, 0.0]]}, "struck_atom_of_the_primitive_cell": 0, "supercell_in_primitive_vectors": [[-5, 2, 3], [3, 3, -2], [-4, 2, -2]], "struck_atom_of_the_supercell": {"number": 0, "starts_at": [11.562, -9.783, -4.447]}, "supercell_after_the_kick_of_39.1_eV": {"symbols": ["C", "C", "C", "C", "C", "C", "C", "C", "C", "C", "C", "C", "C", "C", "C", "C", "C", "C", "C", "C", "C", "C", "C", "C", "C", "C", "C", "C", "C", "C", "C", "C", "C", "C", "C", "C", "C", "C", "C", "C", "C", "C", "C", "C", "C", "C", "C", "C", "C", "C", "C", "C", "C", "C", "C", "C", "C", "C", "C", "C", "C", "C", "C", "C", "C", "C", "C", "C", "C", "C", "C", "C", "C", "C", "C", "C", "C", "C", "C", "C", "C", "C", "C", "C", "C", "C", "C", "C", "C", "C", "C", "C", "C", "C", "C", "C", "C", "C", "C", "C", "C", "C", "C", "C", "C", "C", "C", "C", "C", "C", "C", "C", "C", "C", "C", "C", "C", "C", "C", "C", "C", "C", "C", "C", "C", "C", "C", "C", "C", "C", "C", "C", "C", "C", "C", "C", "C", "C", "C", "C", "C", "C", "C", "C", "C", "C", "C", "C", "C", "C", "C", "C", "C", "C", "C", "C", "C", "C", "C", "C", "C", "C", "C", "C", "C", "C", "C", "C", "C", "C", "C", "C", "C", "C", "C", "C", "C", "C", "C", "C", "C", "C", "C", "C"], "cell": [[8.894, -3.5576, -5.3364], [1.7788, 1.7788, 10.6728], [0.0, -10.6728, -3.5576]], "positions": [[10.03, -10.99, -5.28], [8.89, -12.45, -7.11], [9.87, -9.7, -2.65], [7.03, -12.52, -5.34], [11.56, -7.96, -2.57], [8.73, -11.12, -4.83], [11.58, -9.77, -0.84], [8.7, -12.34, -3.64], [8.02, -8.01, -2.66], [5.33, -10.69, -5.33], [9.78, -6.23, -2.66], [7.16, -8.94, -5.33], [11.55, -4.44, -2.67], [8.91, -7.13, -5.35], [9.77, -7.97, -0.84], [7.04, -10.67, -3.48], [11.56, -6.19, -0.87], [8.92, -8.91, -3.54], [11.57, -7.99, 0.89], [8.92, -10.66, -1.79], [6.23, -8.0, -0.89], [3.56, -10.7, -3.57], [8.0, -6.22, -0.88], [5.36, -8.9, -3.57], [9.77, -4.42, -0.9], [7.14, -7.12, -3.56], [11.53, -2.57, -0.92], [8.89, -5.34, -3.56], [8.0, -8.0, 0.9], [5.33, -10.68, -1.76], [9.78, -6.21, 0.9], [7.12, -8.89, -1.77], [11.55, -4.4, 0.88], [8.89, -7.11, -1.76], [9.78, -8.03, 2.68], [7.12, -10.67, 0.0], [11.57, -6.23, 2.66], [8.89, -8.88, 0.02], [11.71, -8.05, 4.3], [8.89, -10.67, 1.78], [4.43, -6.24, -0.91], [1.79, -8.91, -3.58], [6.19, -4.47, -0.88], [3.61, -7.11, -3.6], [7.92, -2.69, -0.89], [5.35, -5.34, -3.57], [11.15, 0.5, -1.22], [7.11, -3.56, -3.56], [4.44, -7.99, 0.87], [1.78, -10.68, -1.8], [6.22, -6.23, 0.9], [3.62, -8.93, -1.87], [7.99, -4.44, 0.89], [5.35, -7.12, -1.79], [9.77, -2.56, 0.81], [7.11, -5.34, -1.77], [11.65, -0.78, 0.9], [8.88, -3.54, -1.78], [6.23, -8.0, 2.68], [3.54, -10.63, -0.01], [8.01, -6.23, 2.67], [5.34, -8.88, 0.0], [9.79, -4.42, 2.65], [7.11, -7.11, 0.01], [11.56, -2.64, 2.64], [8.89, -5.32, 0.01], [8.02, -8.02, 4.46], [5.33, -10.66, 1.77], [9.81, -6.27, 4.45], [7.12, -8.89, 1.8], [11.56, -4.45, 4.43], [8.89, -7.12, 1.79], [9.78, -8.09, 6.33], [7.1, -10.68, 3.56], [11.57, -6.25, 6.2], [8.91, -8.91, 3.61], [4.37, -4.52, 0.92], [1.89, -7.11, -1.94], [6.19, -2.69, 0.9], [3.57, -5.34, -1.81], [7.93, -0.88, 0.93], [5.31, -3.58, -1.78], [4.49, -6.22, 2.77], [1.8, -8.8, -0.21], [6.23, -4.45, 2.68], [3.53, -7.18, -0.1], [8.0, -2.66, 2.67], [5.3, -5.37, 0.02], [9.79, -0.87, 2.66], [7.08, -3.58, 0.01], [6.26, -6.23, 4.47], [3.56, -8.84, 1.77], [8.03, -4.45, 4.44], [5.33, -7.1, 1.8], [9.79, -2.66, 4.44], [7.12, -5.33, 1.79], [11.56, -0.89, 4.44], [8.89, -3.51, 1.75], [8.05, -6.25, 6.23], [5.34, -8.89, 3.57], [9.79, -4.45, 6.22], [7.13, -7.12, 3.57], [11.56, -2.68, 6.22], [8.91, -5.34, 3.55], [2.66, -2.69, 0.9], [0.01, -5.4, -1.8], [4.43, -0.9, 0.9], [1.78, -3.56, -1.79], [6.2, 0.9, 0.92], [3.55, -1.79, -1.78], [4.44, -2.67, 2.69], [1.78, -5.34, -0.09], [6.21, -0.89, 2.68], [3.54, -3.59, 0.02], [8.02, 0.9, 2.66], [5.31, -1.8, 0.01], [4.46, -4.43, 4.47], [2.26, -6.64, 1.97], [6.23, -2.66, 4.45], [3.49, -5.41, 2.02], [8.01, -0.88, 4.44], [5.3, -3.59, 1.81], [9.78, 0.89, 4.45], [7.08, -1.79, 1.81], [4.47, -6.22, 6.22], [1.78, -8.82, 3.51], [6.26, -4.45, 6.2], [3.63, -7.11, 3.65], [8.01, -2.67, 6.22], [5.37, -5.33, 3.6], [9.78, -0.89, 6.23], [7.13, -3.56, 3.56], [11.58, 0.89, 6.19], [8.9, -1.77, 3.55], [6.27, -6.23, 7.96], [3.56, -8.9, 5.34], [8.01, -4.45, 8.0], [5.36, -7.12, 5.36], [9.78, -2.67, 8.01], [7.16, -5.35, 5.33], [11.56, -0.88, 7.96], [8.91, -3.56, 5.33], [4.45, 0.89, 2.65], [1.77, -1.79, 0.0], [4.43, -0.86, 4.44], [1.78, -3.57, 1.79], [6.23, 0.9, 4.45], [3.55, -1.78, 1.79], [4.45, -2.64, 6.21], [1.77, -5.27, 3.65], [6.22, -0.88, 6.22], [3.56, -3.52, 3.6], [8.01, 0.88, 6.25], [5.33, -1.76, 3.56], [4.5, -4.43, 7.92], [1.78, -7.11, 5.35], [6.22, -2.67, 7.99], [3.57, -5.32, 5.36], [7.96, -0.92, 8.0], [5.35, -3.54, 5.34], [9.75, 0.8, 8.1], [7.12, -1.77, 5.33], [2.78, 2.61, 2.47], [0.0, 0.0, 0.0], [4.44, 0.91, 6.22], [1.77, -1.76, 3.56], [4.44, -0.89, 7.99], [1.78, -3.53, 5.36], [6.22, 0.88, 8.01], [3.55, -1.74, 5.33], [4.46, -2.67, 9.77], [1.78, -5.34, 7.11], [6.21, -0.91, 9.8], [3.57, -3.54, 7.09], [7.96, 0.87, 9.8], [5.33, -1.77, 7.1], [4.48, 2.66, 8.05], [1.75, 0.08, 5.3], [4.44, 0.87, 9.78], [1.78, -1.76, 7.11], [6.24, 2.66, 9.79], [3.55, 0.02, 7.1], [4.46, 2.64, 11.53], [1.78, 0.02, 8.88]]}}, "run_times": ["r²SCAN relaxation of the crystal's own cell in VASP (2 atoms): 37 s on 16 vCPUs (AMD EPYC).", "r²SCAN relaxation in VASP (184 atoms): 259 s on 32 vCPUs (AMD EPYC).", "a leg of a r²SCAN trajectory in VASP, 13 runs (184 atoms): 424 to 3,777 s each on 32 vCPUs (AMD EPYC, Intel Xeon).", "r²SCAN relaxation after a trajectory, in VASP, 2 runs (184 atoms): 493 to 1,085 s each on 32 vCPUs (AMD EPYC).", "single points in VASP (r²SCAN, PBEsol, RPBE), 3 runs (184 atoms): 99 to 324 s each on 32 vCPUs (AMD EPYC).", "single point in VASP (r²SCAN), 7 runs (184 atoms): 162 to 392 s each on 32 vCPUs (AMD EPYC, Intel Xeon).", "single points in VASP (r²SCAN, HSE06), 3 runs (184 atoms): 513 to 893 s each on 32 vCPUs (AMD EPYC, Intel Xeon).", "r²SCAN single point in VASP, with Bader's charges by critic2 (184 atoms): 113 s on 32 vCPUs (AMD EPYC).", "RPBE relaxation of the crystal's own cell in VASP (2 atoms): 16 s on 16 vCPUs (AMD EPYC).", "RPBE relaxation in VASP (184 atoms): 148 s on 32 vCPUs (AMD EPYC).", "a leg of a RPBE trajectory in VASP, 6 runs (184 atoms): 101 to 3,627 s each on 32 vCPUs (AMD EPYC, Intel Xeon).", "RPBE relaxation after a trajectory, in VASP, 2 runs (184 atoms): 177 to 193 s each on 32 vCPUs (AMD EPYC)."]}